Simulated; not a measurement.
{"formula": "K2U(BO3)2", "space_group": "R-3m", "property": "magnetic ground state among collinear orders", "method": {"name": "r²SCAN+U (U = 1 eV on uranium)", "program": "dft", "known_error": "On oxides and halides of Ce and uranium we have tested it on only two measured magnets, which are too few to give its error."}, "notes": ["The moments are spins alone, and a site's is that within a sphere whose radius is about 0.4 of its atom's shortest bond.", "The values with spin–orbit coupling rest on a further run, with no atom moved and the spins started along c. All the others leave it out. A small change in an actinide's spin doesn't show that the coupling matters little.", "The moments on uranium are the spins alone, without the orbital moment, which opposes the spin and is usually as large or larger. The real moments on uranium, and their order, may be quite different, or they may vanish.", "In our tests on UO₂, CeO₂ and CeF₃, the gap in r²SCAN+U was about 1 to 3 eV too narrow (against the measured gaps in Chen and Kaltsoyannis, J. Phys. Chem. C 126, 11426, 2022; Lukens et al., Chemical Science, 2023; and Itoh et al., Journal of Luminescence, 2009)."], "caution": "Some of these results are doubtful; see the notes after them.", "values": {"magnetic_order": "ferromagnetic", "kind_of_order_is_decided_in_this_method": false, "net_moment_μB_per_formula_unit": 2.0, "magnetisation_T": 0.15, "site_moments_μB": {"U": 1.68}, "with_spin_orbit": {"sizes_of_spin_moments_μB": {"U": 1.58}, "net_spin_moment_μB_per_formula_unit": 1.9}, "without_it_on_the_same_k_points": {"sizes_of_spin_moments_μB": {"U": 1.68}, "net_spin_moment_μB_per_formula_unit": 2.0}, "list_of_orders": [{"order": "spins opposed in all of the U–U pairs at 5.47 Å, half at 5.49 Å, half at 6.79 Å and all at 6.82 Å", "energy_meV_per_magnetic_atom": -0.1}, {"order": "spins opposed in all of the U–U pairs at 5.47 Å, half at 5.49 Å, half at 6.79 Å and none at 6.82 Å", "energy_meV_per_magnetic_atom": -0.1}, {"order": "parallel spins", "energy_meV_per_magnetic_atom": 0}, {"order": "spins opposed in none of the U–U pairs at 5.47 Å, all at 5.49 Å, all at 6.79 Å and none at 6.82 Å", "energy_meV_per_magnetic_atom": 0.0}]}, "structure": {"cell": {"a": 5.481, "c": 18.057}, "sites": [["K", "6c", 0, 0, 0.2085], ["U", "3a", 0, 0, 0], ["B", "6c", 0, 0, 0.4094], ["O", "18h", 0.1452, 0.8548, 0.5906]], "relaxed_in": "r²SCAN+U (U = 1 eV on uranium)", "starting_structure": "a calculated one from the Alexandria database"}, "ground_state": {"method": "r²SCAN+U", "program": "dft", "energy_above_hull_meV_per_atom": 19}, "notes_on_the_results": {"notes": ["By their coarse meshes of k-points, the list's energies can be several meV off.", "The lowest orders that were compared lie within 1 meV per magnetic atom of each other, so in this method the crystal would order only below about 10 K, if at all, unless other pairs of spins couple more strongly.", "The magnetic order is undecided, since the lowest states are too close to rank with confidence. One of them has opposed spins and no net moment, and the values are for another.", "No state is clearly lower than this one, of those found from seven collinear starts. The list's distances and energies, per U, are from rougher runs with fewer k-points, on the structure relaxed from parallel spins. With the full k-points, and relaxed only where that promised a gain, the best other state lies 0.1 meV per U lower. That is so slight that parallel spins are shown by convention. The gap depends on the order: in r²SCAN+U and on the same k-points, another state, with opposed spins and no net moment, has a gap that is 0.23 eV wider. The list leaves out further states, from +0.1 up.", "An order of the f orbitals strains the crystal by up to 0.4% and shifts atoms by up to 0.03 Å, which is averaged out in the structure that is given.", "The electrons with a U may settle in several states, and this is the lowest that a search found in this cell. The orbitals with a U have less symmetry than the starting structure, and the atoms were free to follow. A run that starts from free atoms' orbitals, with high parallel spins, ends instead in a metal. That lies 48 meV per atom above the lowest state that a search of the orbitals finds, with both on a starting guess that a learned potential had relaxed and DFT hadn't."]}}